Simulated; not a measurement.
{"formula": "TmMoO4F", "space_group": "P2_1/c", "property": "elastic stiffness", "method": {"name": "r²SCAN, from the stresses under strains of about 1% with the atoms relaxed, at 0 K", "program": "our DFT code", "known_error": "In our tests of r²SCAN on semiconductors and insulators without moments, the bulk modulus was typically 6% from the measured one (167 crystals), and the shear modulus 4%, mostly too high (57)."}, "notes": ["The constants are the independent ones, in Voigt's notation, with x along a and y in the plane of a and b.", "The first three moduli are a polycrystal's, as Hill's means of Reuss's and Voigt's bounds, and they give the sound speeds and the Debye temperature. The hydrostatic bulk modulus is a single crystal's, in the limit of zero pressure. The minimum conductivity is Cahill's estimate of what vibrations alone would carry in the same solid fully disordered, at high temperature, and isn't the crystal's.", "An elastically stable crystal can still have unstable vibrations.", "With 4f held in the core, any softening from those electrons' order or their response to a strain is left out. In our tests on 19 such crystals of trivalent lanthanides, eight of them elements, the bulk modulus was typically 4% from the measured one.", "The remaining notes are on the crystal's structure and ground state.", "Tm is calculated as trivalent, with its 4f electrons held in the core, so their moment and levels are left out. Its PAW file is pslibrary's, regenerated with an added f projector that was set by agreement with VASP.", "Tm's empty 4f level may really lie below the conduction band, and narrow the gap.", "The gap in r²SCAN is usually too narrow, unless a real 4f level lies inside it."], "values": {"bulk_modulus_GPa": 99.8, "shear_modulus_GPa": 44.8, "young_modulus_GPa": 117, "poisson_ratio": 0.3, "elastically_stable": true, "elastic_constants_GPa": {"C11": 165, "C12": 70.7, "C13": 67.1, "C22": 156, "C23": 66.5, "C33": 170, "C44": 42.1, "C55": 44.7, "C66": 43.7, "C15": -2.0, "C25": 4.1, "C35": -11.5, "C46": 4.7}, "density_g_per_cm3": 6.15, "hydrostatic_bulk_modulus_GPa": 99.7, "bulk_modulus_bounds_GPa": [99.7, 100.0], "shear_modulus_bounds_GPa": [44.3, 45.2], "universal_anisotropy_index": 0.1, "bulk_over_shear_modulus": 2.23, "young_moduli_along_x_y_z_GPa": [123, 114, 128], "linear_compressibilities_along_x_y_z_per_TPa": [3.23, 3.53, 3.27], "longitudinal_sound_speed_km_per_s": 5.09, "transverse_sound_speed_km_per_s": 2.7, "mean_sound_speed_km_per_s": 3.02, "debye_temperature_K": 378, "minimum_lattice_thermal_conductivity_W_per_m_K": 1.0}, "structure": {"cell": {"a": 5.141, "b": 12.136, "c": 6.556, "beta": 113.25}, "sites": [["Tm", "4e", 0.1389, 0.0503, 0.3009], ["Mo", "4e", 0.4223, 0.1439, 0.8713], ["O", "4e", 0.1897, 0.0648, 0.9628], ["O", "4e", 0.2588, 0.6537, 0.4025], ["O", "4e", 0.3082, 0.2211, 0.2949], ["O", "4e", 0.4985, 0.0689, 0.6623], ["F", "4e", 0.042, 0.5983, 0.9625]], "relaxed_in": "r²SCAN", "starting_structure": "a calculated one from the Materials Project"}, "ground_state": {"method": "r²SCAN", "program": "our DFT code", "energy_above_hull_meV_per_atom": 0, "magnetic_order_without_4f_moments": "none"}, "run_times": {"this_property": ["Our DFT code, r²SCAN relaxation in a fixed cell for the elastic constants, 9 runs (28 atoms, 48 k-points): from 23 s (4 steps) to 59 s (6 steps) on 16 vCPUs, summing to 5.5 min."]}}